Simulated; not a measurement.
{"formula": "Ca3Ag5", "space_group": "P-62m", "property": "optical response and colour of a metal", "method": {"name": "r²SCAN", "program": "dft", "known_error": "In our tests on 21 metals, its reflectance near 633 nm missed the measured one by 4 percentage points in the median, but by 19 to 28 in copper, TiN and AuAl₂, and in an earlier test by 38 in VN."}, "notes": ["The spectrum is that of independent particles, without local fields or spin–orbit coupling. The free electrons' damping isn't calculated, but taken as 0.1 eV. The transitions between bands are smeared by 0.1 eV, and their lifetimes, which would smooth peaks and dips, are left out.", "A reflectance is a flat surface's at normal incidence, and the colour is that of its mirror reflection in daylight. They and ε are means over polarisations. The film is free-standing and has that mean ε, and the sunlight is AM1.5G. The sphere is far smaller than the wavelength, and a value for a range is a mean over photon energy.", "r²SCAN puts the filled d bands of Ag too high, so any transitions from them begin too low, in a true metal by some tenths of an eV.", "The lowest plasmon is taken as the first energy at which ε₁ rises through zero with an ε₂ under 2, or under 5 if that zero is sharp. The strongest peak of energy loss can lie far higher. Over 8 eV ε₁ often grazes zero, so the plasmon can be many eV wide, and another zero could have counted. Its energy hasn't been tested against measurement."], "values": {"unscreened_plasma_energy_of_free_electrons_eV": 5.14, "least_unscreened_plasma_energy_over_polarisations_eV": 4.97, "polarisation_of_plasmon_and_onset": "none, as they are those of the mean ε", "lowest_plasmon_eV": 9.03, "interband_onset_eV": null, "reflectance_percent": {"450 nm": 67, "550 nm": 68, "633 nm": 77, "650 nm": 77}, "permittivity_at_633_nm": {"ε1": -13, "ε2": 7.5}, "interband_ε2": {"0.5 eV": 53, "0.75 eV": 19, "1 eV": 35, "1.25 eV": 23, "1.5 eV": 16, "2 eV": 6.6, "3 eV": 3.1, "5 eV": 3.7}, "plasmonic_quality_−ε1/ε2_at_633_nm": 1.8, "colour_CIELAB": {"L*": 87, "a*": 4, "b*": 3, "C*": 5}, "sunlight_absorbed_by_an_opaque_piece_percent": 26, "daylight_through_a_10_nm_film_percent": 48, "width_of_hyperbolic_range_eV": 0.0, "absorption_of_a_small_sphere_in_water_um2_per_um3": {"400 to 700 nm": 37, "700 to 1350 nm": 5.2}, "mean_interband_ε2_from_800_to_2500_nm": 26}, "structure": {"cell": {"a": 7.239, "c": 4.215}, "sites": [["Ca", "3f", 0.3727, 0, 0], ["Ag", "2d", "1/3", "2/3", 0.5], ["Ag", "3g", 0.7668, 0, 0.5]], "relaxed_in": "r²SCAN", "starting_structure": "a calculated one from the Alexandria database"}, "ground_state": {"method": "r²SCAN", "program": "dft", "energy_above_hull_meV_per_atom": 27, "magnetic_order": "none"}, "notes_on_the_results": {"notes": ["The free electrons' plasma energy is 5.14 eV (5.2 across c and 5.0 along c). The mean ε₁ first rises through zero at 4.21 eV, but with an ε₂ of 2.2 that is too damped to count as a plasmon. With such a loss a zero counts only if its width is under a fifth of its energy, and this one's width is 1.56 eV. The lowest zero that is sharp, or has little loss, is the plasmon at 9.03 eV.", "Up to 8 eV, the mean ε₂ of the transitions between bands has local peaks of 34 at 1.0 eV and 3.8 at 5.7 eV. It is already over 1 at 0.3 eV, the lowest energy that is looked at, so no onset is given. A clear window, in which it stays under 1 just above the plasmon, is looked for only where the plasmon lies under 5 eV.", "At 633 nm, by axis, ε is −16 + 7.0i across c and −7.3 + 8.4i along c. Depending on the polarisation, it reflects 83% across c and 63% along c, a contrast of 20 points.", "Between 0.5 and 5 eV, a small sphere of it in water absorbs with its most prominent peak at 3.27 eV, where its cross-section for each volume is 127 μm² per μm³ and ε is −3.3 + 2.3i for the polarisation that absorbs most. The sphere's plasmon needs ε₁ near −3.5 and a small ε₂.", "From 3.99 eV to 4.34 eV, ε₁ is negative for one polarisation and positive for another, and that is the widest of several such stretches. But to count as hyperbolic it has to be larger in size than ε₂ in both, and no such range is 0.05 eV wide. Within that stretch it comes nearest at 4.15 eV, where ε is −0.51 + 2.1i across c and 0.56 + 2.2i along c."]}, "run_times": {"this_property": ["r²SCAN single point with independent-particle optics (8 atoms, 360 k-points, 134 bands, k·p interpolation between the k-points): 2.0 min on 4 vCPUs (AMD EPYC)."]}}